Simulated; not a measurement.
{"formula": "Ba3Ga2ZrO8", "space_group": "P-3m1", "property": "relaxed structure and formation energy", "method": {"name": "r²SCAN", "program": "dft", "known_error": "On oxides and halides in our tests, it missed measured formation enthalpies by 0.07 eV per atom and volumes by 1% on average. Its competing phases and elements may have used one too. Put on one zero, their energies agreed within 0.13 meV per atom in nine of ten, but about one magnetic run in fifty ended in another state."}, "notes": ["A learned potential took the relaxation's first steps, and DFT finished it. No distortion of lower symmetry was looked for, except any that an order of spins or orbitals brings, so the crystal may be unstable against one.", "The hull is built from a list of measured and predicted phases of these elements, in the same method. Most of those were relaxed by a learned potential and then loosely by DFT, which in a few left the potential's cell as it was.", "In our tests the cohesive energies of 22 transition metals missed by 0.4 eV per atom on average, and a compound carries its elements' errors in proportion.", "A label such as Ba1 counts that element's sites, in the structure's order.", "The formation energy is relative to bcc Ba, α-Ga, ω-Zr (lower in r²SCAN than its usual form) and O₂ molecules.", "Our list of phases has no other structure of this formula, so none was compared.", "The gap in r²SCAN is typically 20 to 30% too narrow, by our tests."], "values": {"formation_energy_eV_per_atom": -2.89, "energy_above_hull_meV_per_atom": 44, "cohesive_energy_eV_per_atom": 5.76, "band_gap_eV": 4.49, "gap_is_direct": false, "least_direct_gap_eV": 4.53, "density_g_per_cm3": 5.82, "volume_Å3_per_atom": 15.7, "magnetic_order": "none", "dimensions_of_bonding": 3, "is_polar": false, "nearest_neighbours_Å": {"Ga–O": 1.77, "Zr–O": 2.09, "Ba–O": 2.4}, "neighbours": {"Ba1": "12 O (6 at 2.99 and 6 at 3.37 Å)", "Ba2": "10 O (1 at 2.40, 6 at 2.92 and 3 at 3.01 Å)", "Ga": "4 O (1 at 1.77 and 3 at 1.88 Å) [GaO₄ tetrahedron, angles 103 to 116°]", "Zr": "6 O at 2.09 Å [ZrO₆ octahedron]", "O1": "1 Ga at 1.77 Å and 4 Ba (1 at 2.40 and 3 at 3.37 Å)", "O2": "1 Ga at 1.88 Å, 1 Zr at 2.09 Å (Ga–O–Zr 169°) and 4 Ba (2 at 2.92, 1 at 2.99 and 1 at 3.01 Å)"}, "shortest_distances_of_other_pairs_Å": {"Ba–Ga": 3.3, "Ba–Zr": 3.58, "Ga–Zr": 3.95}, "lowest_mixture_of_other_formulas": [{"formula": "Ba3Ga4O9", "space_group": "P-1", "share_of_atoms": 0.457, "formation_energy_eV_per_atom": -2.528, "structure_is_from": "the Materials Project"}, {"formula": "BaZrO3", "space_group": "Pm-3m", "share_of_atoms": 0.357, "formation_energy_eV_per_atom": -3.596, "structure_is_from": "the Materials Project"}, {"formula": "Ba4Ga2O7", "space_group": "P2_1/c", "share_of_atoms": 0.186, "formation_energy_eV_per_atom": -2.658, "structure_is_from": "the Materials Project"}], "energy_above_that_mixture_meV_per_atom": 44}, "structure": {"cell": {"a": 5.83, "c": 7.465}, "sites": [["Ba", "1a", 0, 0, 0], ["Ba", "2d", "1/3", "2/3", 0.3352], ["Ga", "2d", "1/3", "2/3", 0.7774], ["Zr", "1b", 0, 0, 0.5], ["O", "2d", "1/3", "2/3", 0.0143], ["O", "6i", 0.1661, 0.8339, 0.6682]], "relaxed_in": "r²SCAN", "before_relaxation": {"source": "a calculated one from the Alexandria database", "space_group": "P-3m1", "cell": {"a": 5.906, "c": 7.561}, "sites": [["Ba", "1a", 0, 0, 0], ["Ba", "2d", "1/3", "2/3", 0.3358], ["Ga", "2d", "1/3", "2/3", 0.7777], ["Zr", "1b", 0, 0, 0.5], ["O", "2d", "1/3", "2/3", 0.0133], ["O", "6i", 0.1661, 0.8339, 0.6678]]}}, "notes_on_the_results": {"notes": ["Through its 12 O, Ba1 shares faces with 6 Ba and 2 Zr, edges with 6 Ba and 6 Ga, and corners with 6 Ba. Through its 10 O, Ba2 shares faces with 6 Ba, 1 Ga and 3 Zr, edges with 3 Ga, and corners with 9 Ba and 1 Ga. Through its 4 O, Ga shares a face with 1 Ba, edges with 6 Ba, and corners with 1 Ba and 3 Zr. Through its 6 O, Zr shares faces with 8 Ba, and corners with 6 Ga.", "No moments survive from a start with parallel spins.", "The band gap is indirect, from K to Γ. The least direct gap lies at Γ."]}, "run_times": {"relaxation_and_ground_state": ["The learned potential PET-MAD, first guess at the structure, which DFT may not use (14 atoms): 16 s on 4 vCPUs (AMD EPYC).", "r²SCAN single point, 2 runs (14 atoms): 12 s (48 k-points, spin-polarised) and 18 s (240 k-points) on 4 vCPUs (AMD EPYC).", "r²SCAN relaxation (14 atoms, 48 k-points, 4 steps): 12 s on 4 vCPUs (AMD EPYC).", "r²SCAN single point with band energies, 2 runs (14 atoms, 48 k-points): 7 s (bands at 7 k-points) and 12 s (bands at 39 k-points) on 4 vCPUs (AMD EPYC).", "Together these used 5.1 vCPU-minutes."]}}